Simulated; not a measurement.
{"material": "amorphous SiO₂/largely crystalline HfO₂ with an oxide layer of Lu, at 3.6×10¹⁴ cations/cm²", "family": "thinner and thicker dipole layers between amorphous silica and largely crystalline hafnia", "design": {"dopant": "Lu", "codopant": null, "share": 50, "cations": 4}, "added_cations_1e14_per_cm2": {"Lu": 3.63}, "method": "Learned potentials made this structure. NEP89 quenched the two films, and PET-MAD relaxed them, and then, with every mass set to 25 u, melted the middle of the stack at 5000 K, held it at 3200 K for 4.5 ps, cooled it to 1400 K in 9 ps and then to 100 K, and relaxed it. r²SCAN at 500 eV (PAW, Γ point, dipole correction) then relaxed it for up to 12 steps, towards 0.12 eV/Å. Atoms tagged 0 stayed where the potentials put them, and those tagged 2 moved as one body. The undoped stacks' and crystalline oxides' values were calculated beforehand in the DFT code, with the same PAW files. A threshold shift is the vacuum step of a blank, which is the same stack with a layer of HfO₂, less this stack's. The blank's layer has as many cations as this one. What HSE06 adds to the blank is taken from a blank with eight. No cell was tested for whether bonds still join the silica to the hafnia.", "check_against_measurements": "At this dose the method failed its check. With La, Al and Y, mean shifts from the blank were 0.165 V off, where predicting no shift gives 0.166, though the three came out in the measured order. From the stack with no layer, which wasn't the check's zero, they were 0.05 V off. The measured values were interpolated or scaled from other doses, and the other elements and quantities are unchecked at this one. No measured shift was compared for Lu.", "limits": "There is no silicon channel, gate metal or fixed charge, and the layer was put at the interface by hand. The potentials have no explicit long-range electrostatics. PET-MAD's energies favour large dipoles more than r²SCAN's do, so it probably exaggerates differences between layers. The slab's free faces can set its gap. The melt's height is fixed by an assumed volume for each oxide, which the added thickness mostly repeats.", "note": "This is one small glass. Its step scatters from glass to glass by 0.6 to 1.2 V, depending on the layer, so only the mean of many is a prediction. A state's shares are as the DFT code divides it among the atoms, and another division would give other shares.", "zero_of_the_shifts": "The blank only adds HfO₂ to HfO₂, which should shift nothing, yet its vacuum step lies 0.21 ± 0.05 V from that of the stack with no layer, for an unknown cause. So the zero of these shifts is unsure by about that much, and those from the blank were mostly more negative than the measured ones. This layer's mean shift is negative from the blank and positive from the stack with no layer, so the calculation doesn't show which way it moves a threshold.", "threshold_shift_of_all_cells_V": {"mean": -0.047, "standard_error": 0.087, "cells": 128, "mean_from_the_stack_with_no_layer": 0.166}, "r2SCAN": {"vacuum_step_hafnia_less_silica_eV": -1.7, "slab_gap_eV": 4.09, "highest_filled_state_shares": {"O": 0.92, "Si": 0.0, "Hf": 0.04, "Lu": 0.03}, "lowest_empty_state_shares": {"O": 0.43, "Si": 0.0, "Hf": 0.55, "Lu": 0.02}, "threshold_shift_V": 0.253, "largest_force_left_eV_per_angstrom": 0.091, "dopants": {"Lu": {"effective_coordination_number": 4.53, "oxygen_bond_angstrom": 2.152, "share_of_its_oxygens_on_Si": 0.17, "share_of_its_oxygens_on_Hf": 0.83}}, "Si_O_Si_bridges": 46, "oxygens_on_one_Si": 4, "O_O_bonds": 0}, "structure_from_the_learned_potentials": {"cell_angstrom": [10.5, 10.5, 28.0], "elements": "O Si O O O O Si O O O Si O O Si O O Si Si Si O O Si O O O Si Si O Si O O O Si O O Si Si O O Si O Si O Si O O O O Si Si O O Si O O Si O O Si O O O O O O O Si O O O Si O O O Hf O O O O O Hf O O Hf O O Hf O O O Hf O O O Hf O O O Hf O Hf O O O O O O O O O O O Hf O O Hf Hf Hf O O Hf O O Hf Hf Hf Hf Hf Hf Hf O O O Hf Hf Hf O O O O O O Hf O Lu O Lu O O O O Lu O Lu", "tags": "0100100010110011011101001011001101001001100010000001001000010111011011111122122211121122122121122121112221121222221121222221212221111111211112121111111111", "positions_angstrom": [[7.891, 5.193, 6.439], [9.26, 2.019, 10.706], [6.822, 0.282, 8.168], [1.609, 0.13, 8.119], [2.023, 1.392, 10.316], [0.536, 1.276, 5.998], [8.693, 3.921, 7.103], [8.406, 7.182, 8.14], [2.323, 7.575, 14.279], [0.491, 7.145, 8.032], [8.676, 4.772, 10.176], [7.83, 1.788, 9.964], [2.058, 3.404, 5.489], [9.74, 7.282, 9.079], [9.483, 6.176, 10.239], [6.929, 8.941, 10.161], [4.563, 2.6, 8.377], [1.328, 6.632, 13.41], [3.22, 4.773, 11.679], [7.104, 4.917, 10.512], [5.439, 8.671, 7.872], [1.395, 8.274, 10.831], [3.94, 5.146, 5.35], [1.858, 6.798, 5.759], [2.916, 5.07, 10.089], [4.308, 0.776, 6.049], [5.885, 5.837, 11.035], [2.469, 9.441, 11.382], [6.03, 9.64, 9.022], [7.02, 7.79, 5.966], [5.172, 9.112, 12.175], [4.008, 0.918, 12.031], [7.302, 1.797, 8.435], [10.49, 8.512, 9.971], [4.41, 7.724, 5.604], [0.564, 7.515, 6.436], [6.704, 8.566, 11.762], [9.622, 7.086, 5.808], [4.414, 2.258, 5.3], [3.248, 2.049, 11.076], [9.417, 1.235, 12.065], [1.221, 1.483, 8.921], [6.127, 2.892, 8.475], [3.434, 6.524, 6.086], [4.812, 4.994, 11.904], [3.928, 3.719, 7.423], [5.436, 10.142, 5.691], [4.317, 1.161, 7.64], [8.194, 6.815, 6.56], [3.628, 3.622, 5.834], [8.135, 2.38, 7.151], [7.388, 5.339, 15.052], [0.884, 2.815, 6.418], [3.536, 6.479, 7.696], [10.212, 1.58, 9.444], [1.424, 10.497, 6.497], [8.848, 4.271, 8.664], [2.868, 0.084, 5.761], [5.616, 8.594, 6.255], [9.386, 3.625, 11.058], [0.703, 9.109, 6.178], [6.575, 6.967, 11.934], [2.838, 3.243, 12.027], [4.668, 10.122, 9.843], [10.112, 3.799, 6.33], [4.188, 2.608, 9.923], [3.477, 6.401, 9.309], [1.507, 2.741, 7.934], [5.024, 6.546, 9.83], [7.923, 9.099, 12.59], [4.039, 9.872, 11.318], [2.478, 7.532, 9.869], [9.974, 8.951, 18.3], [5.436, 1.684, 16.312], [10.095, 0.71, 21.171], [8.347, 10.093, 20.884], [10.209, 1.268, 18.824], [6.595, 9.771, 22.695], [8.346, 7.37, 20.692], [8.343, 2.12, 20.684], [6.504, 3.575, 15.784], [6.591, 0.808, 19.083], [3.532, 3.251, 18.296], [4.844, 8.624, 22.273], [1.661, 6.982, 16.868], [1.24, 1.612, 16.773], [1.344, 8.626, 22.276], [1.343, 4.847, 20.886], [5.3, 5.05, 16.499], [4.844, 10.094, 20.881], [8.344, 3.371, 22.27], [6.216, 3.262, 18.258], [8.345, 4.845, 20.884], [0.174, 5.908, 14.257], [4.826, 1.353, 14.208], [3.096, 2.079, 22.64], [3.099, 7.33, 22.649], [8.552, 6.64, 16.903], [6.594, 5.959, 21.175], [6.627, 8.447, 15.265], [6.587, 6.809, 16.257], [3.008, 0.897, 19.086], [4.842, 4.846, 20.885], [6.591, 7.331, 22.643], [6.593, 2.079, 22.638], [3.275, 5.955, 19.088], [4.582, 7.46, 16.901], [4.84, 7.371, 20.689], [10.406, 0.132, 14.947], [4.842, 2.12, 20.684], [10.091, 2.078, 22.643], [1.344, 10.095, 20.883], [3.094, 0.71, 21.169], [1.341, 7.373, 20.694], [5.842, 3.014, 14.037], [6.525, 10.125, 16.353], [8.346, 8.623, 22.275], [4.911, 4.797, 18.424], [3.093, 9.772, 22.696], [1.341, 2.122, 20.686], [4.843, 3.371, 22.27], [10.096, 9.77, 22.699], [10.092, 7.328, 22.652], [2.962, 8.266, 15.947], [10.094, 5.961, 21.178], [1.36, 5.998, 18.436], [1.342, 3.373, 22.272], [6.596, 0.708, 21.168], [3.093, 5.961, 21.177], [10.317, 10.497, 17.137], [0.893, 4.183, 17.888], [2.332, 5.587, 12.691], [1.693, 9.655, 16.622], [1.905, 0.636, 15.138], [8.644, 7.634, 18.626], [4.822, 1.533, 18.354], [6.593, 4.519, 22.698], [4.817, 10.09, 17.565], [6.719, 0.454, 14.478], [8.399, 3.311, 16.488], [6.358, 6.183, 18.973], [10.094, 4.518, 22.7], [1.622, 2.417, 18.536], [3.092, 4.519, 22.7], [8.674, 0.155, 13.621], [0.828, 7.569, 12.163], [5.073, 8.334, 18.739], [6.968, 8.528, 17.86], [3.635, 10.062, 14.883], [8.319, 0.419, 16.906], [9.984, 6.16, 19.125], [8.157, 2.138, 18.393], [3.033, 2.105, 14.559], [9.41, 5.135, 15.716]]}, "structure_after_r2SCAN": {"cell_angstrom": [10.5, 10.5, 28.0], "elements": "O Si O O O O Si O O O Si O O Si O O Si Si Si O O Si O O O Si Si O Si O O O Si O O Si Si O O Si O Si O Si O O O O Si Si O O Si O O Si O O Si O O O O O O O Si O O O Si O O O Hf O O O O O Hf O O Hf O O Hf O O O Hf O O O Hf O O O Hf O Hf O O O O O O O O O O O Hf O O Hf Hf Hf O O Hf O O Hf Hf Hf Hf Hf Hf Hf O O O Hf Hf Hf O O O O O O Hf O Lu O Lu O O O O Lu O Lu", "tags": "0100100010110011011101001011001101001001100010000001001000010111011011111122122211121122122121122121112221121222221121222221212221111111211112121111111111", "positions_angstrom": [[7.891, 5.193, 6.439], [9.255, 2.034, 10.701], [6.822, 0.282, 8.168], [1.609, 0.13, 8.119], [2.023, 1.432, 10.315], [0.536, 1.276, 5.998], [8.693, 3.921, 7.103], [8.406, 7.182, 8.14], [2.261, 7.79, 14.205], [0.491, 7.145, 8.032], [8.68, 4.785, 10.169], [7.826, 1.802, 9.964], [2.058, 3.404, 5.489], [9.74, 7.282, 9.079], [9.506, 6.178, 10.237], [6.928, 8.941, 10.157], [4.563, 2.6, 8.377], [1.348, 6.746, 13.364], [3.218, 4.849, 11.701], [7.11, 4.947, 10.498], [5.439, 8.671, 7.872], [1.41, 8.342, 10.75], [3.94, 5.146, 5.35], [1.858, 6.798, 5.759], [2.867, 5.171, 10.128], [4.308, 0.776, 6.049], [5.894, 5.865, 11.02], [2.458, 9.512, 11.346], [6.03, 9.64, 9.022], [7.02, 7.79, 5.966], [5.139, 9.133, 12.154], [4.004, 0.99, 12.016], [7.302, 1.797, 8.435], [10.476, 8.552, 9.925], [4.41, 7.724, 5.604], [0.564, 7.515, 6.436], [6.673, 8.596, 11.757], [9.622, 7.086, 5.808], [4.414, 2.258, 5.3], [3.235, 2.118, 11.063], [9.397, 1.259, 12.071], [1.221, 1.483, 8.921], [6.127, 2.892, 8.475], [3.434, 6.524, 6.086], [4.818, 5.022, 11.881], [3.928, 3.719, 7.423], [5.436, 10.142, 5.691], [4.317, 1.161, 7.64], [8.194, 6.815, 6.56], [3.628, 3.622, 5.834], [8.135, 2.38, 7.151], [7.311, 5.632, 14.992], [0.884, 2.815, 6.418], [3.536, 6.479, 7.696], [10.213, 1.576, 9.454], [1.424, 10.497, 6.497], [8.848, 4.271, 8.664], [2.868, 0.084, 5.761], [5.616, 8.594, 6.255], [9.384, 3.636, 11.059], [0.703, 9.109, 6.178], [6.571, 6.998, 11.931], [2.818, 3.31, 12.013], [4.686, 10.172, 9.839], [10.112, 3.799, 6.33], [4.175, 2.675, 9.916], [3.48, 6.45, 9.303], [1.507, 2.741, 7.934], [5.03, 6.567, 9.817], [7.86, 9.176, 12.601], [4.032, 9.935, 11.305], [2.516, 7.645, 9.787], [9.858, 9.232, 18.242], [5.394, 2.0, 16.291], [10.05, 1.117, 21.144], [8.302, 10.501, 20.857], [10.162, 1.583, 18.812], [6.55, 10.179, 22.669], [8.301, 7.777, 20.665], [8.297, 2.528, 20.658], [6.41, 3.891, 15.736], [6.548, 1.176, 19.059], [3.471, 3.613, 18.261], [4.799, 9.032, 22.246], [1.59, 7.213, 16.809], [1.207, 1.857, 16.755], [1.298, 9.033, 22.25], [1.298, 5.255, 20.86], [5.224, 5.364, 16.475], [4.799, 10.502, 20.855], [8.298, 3.778, 22.244], [6.17, 3.616, 18.238], [8.3, 5.252, 20.858], [0.157, 6.073, 14.194], [4.758, 1.627, 14.177], [3.05, 2.486, 22.614], [3.054, 7.737, 22.622], [8.465, 6.896, 16.866], [6.549, 6.366, 21.149], [6.652, 8.775, 15.247], [6.524, 7.118, 16.187], [2.964, 1.258, 19.065], [4.797, 5.254, 20.858], [6.546, 7.738, 22.617], [6.548, 2.486, 22.612], [3.237, 6.362, 19.048], [4.524, 7.79, 16.811], [4.795, 7.779, 20.662], [10.326, 0.382, 14.96], [4.797, 2.528, 20.658], [10.045, 2.485, 22.617], [1.298, 10.503, 20.857], [3.048, 1.117, 21.143], [1.296, 7.781, 20.668], [5.732, 3.304, 14.009], [6.467, 10.443, 16.355], [8.3, 9.031, 22.248], [4.857, 5.132, 18.403], [3.048, 10.179, 22.67], [1.295, 2.53, 20.66], [4.798, 3.778, 22.244], [10.051, 10.178, 22.673], [10.046, 7.736, 22.626], [2.864, 8.502, 15.874], [10.048, 6.368, 21.152], [1.308, 6.275, 18.403], [1.297, 3.781, 22.246], [6.551, 1.115, 21.142], [3.048, 6.369, 21.15], [10.253, 10.782, 17.121], [0.81, 4.468, 17.865], [2.412, 5.666, 12.788], [1.611, 9.889, 16.588], [1.837, 0.87, 15.11], [8.542, 7.907, 18.579], [4.777, 1.886, 18.328], [6.548, 4.927, 22.672], [4.77, 10.436, 17.576], [6.623, 0.722, 14.439], [8.313, 3.598, 16.427], [6.316, 6.542, 18.944], [10.048, 4.926, 22.674], [1.561, 2.714, 18.495], [3.047, 4.927, 22.674], [8.579, 0.248, 13.65], [0.862, 7.572, 12.049], [4.974, 8.638, 18.677], [6.891, 8.852, 17.824], [3.566, 10.302, 14.86], [8.258, 0.738, 16.879], [9.952, 6.514, 19.101], [8.113, 2.468, 18.344], [2.968, 2.348, 14.571], [9.331, 5.394, 15.65]]}, "run_times": ["melt and quench of 2 cells with the learned potential PET-MAD, 64 runs (154 atoms): 1,735 to 4,875 s each on 4 vCPUs (AMD EPYC, Intel Xeon).", "r²SCAN relaxation, 128 runs (154 atoms): 93 to 988 s each on 16 vCPUs (AMD EPYC, Intel Xeon).", "HSE06 single point, 4 runs (154 atoms): 385 to 633 s each on 16 vCPUs (AMD EPYC, Intel Xeon)."]}